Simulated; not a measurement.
{"formula": "Rb2KCu2Cl7", "space_group": "I4/mmm", "property": "magnetocrystalline anisotropy and orbital moments", "method": {"name": "r²SCAN with spin–orbit coupling, by second variation with a local stand-in for r²SCAN's exchange–correlation kernel in the spins' response", "program": "dft", "known_error": "On 20 ferromagnetic metals in our tests, given their measured structures and orders, it had the measured easy direction for 15 and the anisotropy constant within a factor of two for 10, but another order can reverse its sign."}, "notes": ["These values belong to the calculated collinear order, which may well not be the real one, and another order would have others.", "The finest k-mesh has 1,152 points, with 165 empty bands and a smearing of 0.1 eV.", "In the calculated order, spins are opposed in all of the Cu–Cu pairs at 4.71 Å and in none at 4.90 Å. The real crystal's pattern can be another.", "An element's sites are numbered as they come in the structure.", "The remaining notes are on the crystal's structure and ground state.", "r²SCAN+U+rVV10 can choose the wrong magnetic order, or give one to a crystal that really has none."], "caution": "The crystal's structure or ground state is in some doubt; see the notes after the results.", "values": {"anisotropy_constant_MJ_per_m3": null}, "structure": {"cell": {"a": 4.902, "c": 24.744}, "sites": [["Rb", "4e", 0, 0, 0.1792], ["K", "2a", 0, 0, 0], ["Cu", "4e", 0, 0, 0.4049], ["Cl", "2b", 0, 0, 0.5], ["Cl", "4e", 0, 0, 0.311], ["Cl", "8g", 0, 0.5, 0.0908]], "relaxed_in": "r²SCAN+U+rVV10 (U = 3 eV on Cu)", "starting_structure": "a calculated one from the Alexandria database"}, "ground_state": {"method": "r²SCAN+U+rVV10", "program": "dft", "energy_above_hull_meV_per_atom": 37, "magnetic_order": "antiferromagnetic"}, "notes_on_the_results": {"notes": ["None of the figures below is given as a value, since it is an oxide or a halide that comes out as a metal, which is often false and then spoils the anisotropy.", "Spin–orbit coupling is added to the collinear state by second variation. In r²SCAN the spin moments within atomic spheres are Cu ±0.42, Cl2 ±0.05, Cl3 ±0.07 μB. This calculation leaves out the U, so its moments and gap differ from the ground state's.", "The easy axis comes out as c. Spins at right angles to it, along a, cost 0.085 meV per magnetic atom more, so K = 0.091 MJ/m³, to within about 0.021 from the k-points and their smearing.", "Orbital moments within atomic spheres, in second variation, with the spins along c and then along a, and positive where parallel to the atom's spin: Cu 0.029 and 0.041 μB.", "The remaining notes are on the crystal's structure and ground state.", "The crystal comes out as a metal with its U, which suits insulators: a U favours moments, and an order of charges or orbitals that would open a gap can be missed."]}, "run_times": {"this_property": ["r²SCAN single point with force-theorem magnetic anisotropy, 2 runs (12 atoms, 144 k-points, spin-polarised): 1.7 min and 7.0 min (1,152-point k-mesh for the non-self-consistent bands) on 16 vCPUs (Intel Xeon).", "pymatgen, Ewald sums of magnetic dipoles: 1 s on 4 vCPUs (Intel Xeon).", "Together these used 2.3 vCPU-hours."]}}